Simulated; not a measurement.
{"material": "amorphous SiO₂/largely crystalline HfO₂ with an oxide layer of 75% Po and 25% Dy", "family": "dipole layers between amorphous silica and largely crystalline hafnia", "design": {"dopant": "Dy", "codopant": "Po", "share": 75}, "added_cations_1e14_per_cm2": {"Dy": 1.81, "Po": 5.44}, "method": "Learned potentials made this structure. NEP89 quenched the two films, and PET-MAD relaxed them, and then, with every mass set to 25 u, melted the middle of the stack at 5000 K, held it at 3200 K for 4.5 ps, cooled it to 1400 K in 9 ps and then to 100 K, and relaxed it. r²SCAN in our DFT code at 500 eV (PAW, Γ point, dipole correction) then relaxed it for up to 12 steps, towards 0.12 eV/Å. Atoms tagged 0 stayed where the potentials put them, and those tagged 2 moved as one body. The undoped stacks' and crystalline oxides' values were calculated beforehand in our DFT code, with the same PAW files. A threshold shift is the vacuum step of a blank, which is the same stack with a layer of HfO₂, less this stack's. The learned potential is poor for open 4f shells, so it melted Y in place of Dy, and only the DFT relaxation tells the two apart. There Dy is trivalent, with its 4f electrons held in the core, so their levels are left out of the gap.", "check_against_measurements": "This method missed its check: for six elements, differences between mean shifts were 0.32 V off, where 0.25 was allowed and predicting no change gives 0.44. That supports a large change's direction, and not its size. The other quantities are unchecked. Measured with Dy alone, in other stacks: about −0.25 V from a 1 nm cap, of which an unknown share reached the interface (Van Elshocht et al., Journal of Vacuum Science and Technology B 27, 209, 2009). No measured shift was compared for Po.", "limits": "There is no silicon channel, gate metal or fixed charge, and the layer was put at the interface by hand. The potentials have no explicit long-range electrostatics. PET-MAD's energies favour large dipoles more than r²SCAN's do, so it probably exaggerates differences between layers. The slab's free faces can set its gap. The melt's height is fixed by an assumed volume for each oxide, which the added thickness mostly repeats.", "note": "This is one small glass. Its step scatters from glass to glass by 0.6 to 1.2 V, depending on the layer, so only the mean of many is a prediction. A state's shares are as our DFT code divides it among the atoms, and another division would give other shares.", "caution": "Some of these results are doubtful; see the notes after them.", "zero_of_the_shifts": "The blank only adds HfO₂ to HfO₂, which should shift nothing, yet its vacuum step lies 0.26 ± 0.05 V from that of the stack with no layer, for an unknown cause. So the zero of these shifts is unsure by about that much, and those from the blank were mostly more negative than the measured ones.", "threshold_shift_of_all_cells_V": {"mean": -0.756, "standard_error": 0.068, "cells": 127, "mean_from_the_stack_with_no_layer": -0.495}, "r2SCAN": {"vacuum_step_hafnia_less_silica_eV": -1.384, "slab_gap_eV": 3.23, "highest_filled_state_shares": {"O": 0.95, "Si": 0.0, "Hf": 0.03, "Po": 0.01, "Dy": 0.01}, "lowest_empty_state_shares": {"O": 0.48, "Si": 0.02, "Hf": 0.03, "Po": 0.47, "Dy": 0.0}, "threshold_shift_V": 0.089, "largest_force_left_eV_per_angstrom": 0.095, "dopants": {"Dy": {"effective_coordination_number": 5.35, "oxygen_bond_angstrom": 2.294, "share_of_its_oxygens_on_Si": 0.09, "share_of_its_oxygens_on_Hf": 0.82}, "Po": {"effective_coordination_number": 3.9, "oxygen_bond_angstrom": 2.097, "share_of_its_oxygens_on_Si": 0.3, "share_of_its_oxygens_on_Hf": 0.65}}, "Si_O_Si_bridges": 44, "oxygens_on_one_Si": 8, "O_O_bonds": 0}, "structure_from_the_learned_potentials": {"cell_angstrom": [10.5, 10.5, 29.0], "elements": "O O Si O O O O Si O O O Si O O O Si O Si Si O O O O O O O Si O Si Si O O O Si O O Si O Si O Si O O O O Si O O Si O Si O O O O Si O O Si O O Si Si O O Si Si O Si Si O O O O Hf O O O O O O O O O Hf Hf O Hf Hf O O Hf O Hf O O O Hf O Hf Hf O O O O O O Hf Hf O O O Hf Hf O O Hf O Hf O O Hf O O O Hf O O O O Hf Hf O Hf O O O Hf O O O O Hf Hf Po O O Dy O O O Po Po O O O O Po O Dy Po O O O O Po O", "tags": "10001001100001100100101100100110101011111001100111110011100001001111001122121112221222121112211211212121222122111212121122221221111222112111212111111111111111111111111", "positions_angstrom": [[6.337, 9.083, 9.673], [10.329, 9.98, 5.231], [3.38, 1.358, 5.934], [6.757, 5.049, 8.128], [0.686, 9.393, 9.766], [6.169, 8.656, 5.431], [4.841, 9.188, 7.613], [3.534, 8.652, 11.482], [7.699, 4.722, 18.189], [3.032, 5.545, 5.006], [8.821, 7.913, 5.307], [7.364, 7.682, 5.974], [7.902, 3.769, 6.159], [8.125, 7.374, 10.11], [3.325, 2.355, 10.418], [0.332, 0.782, 6.049], [10.494, 8.426, 7.339], [4.119, 2.108, 8.985], [10.331, 9.633, 8.428], [9.469, 2.91, 8.155], [9.069, 4.974, 9.788], [4.723, 3.605, 8.755], [5.792, 5.407, 10.468], [5.114, 0.848, 9.283], [10.488, 4.592, 6.451], [1.016, 7.548, 5.04], [10.045, 3.746, 9.422], [3.54, 8.05, 5.668], [9.413, 3.357, 6.594], [4.959, 5.78, 11.819], [10.187, 2.752, 10.687], [0.295, 0.471, 7.653], [8.07, 2.711, 12.332], [10.304, 8.426, 5.709], [3.742, 4.674, 11.889], [1.853, 0.997, 5.613], [0.54, 8.471, 11.099], [8.807, 5.81, 12.196], [3.748, 3.045, 11.86], [9.188, 8.353, 16.811], [9.724, 10.064, 13.37], [9.912, 2.078, 5.727], [6.963, 6.157, 5.67], [6.871, 3.002, 10.048], [0.924, 4.475, 8.921], [3.625, 4.202, 5.772], [1.872, 6.428, 7.171], [1.969, 8.451, 11.829], [7.681, 8.478, 9.035], [3.711, 9.173, 9.95], [6.071, 4.276, 9.369], [1.995, 4.644, 14.804], [3.558, 1.579, 7.541], [3.666, 2.724, 5.082], [10.471, 3.544, 13.201], [4.972, 9.737, 9.121], [4.139, 9.76, 12.482], [4.324, 0.111, 5.467], [2.386, 6.914, 5.687], [5.187, 4.408, 6.139], [7.48, 7.823, 7.574], [9.153, 6.293, 10.711], [4.714, 9.126, 6.012], [2.556, 3.998, 6.995], [9.888, 9.008, 12.114], [9.689, 2.515, 12.219], [6.75, 2.258, 11.491], [4.286, 7.232, 11.633], [6.7, 4.818, 6.516], [1.29, 4.928, 7.407], [10.118, 1.038, 12.736], [8.767, 9.674, 8.872], [6.411, 5.706, 23.93], [1.161, 8.46, 22.169], [2.529, 3.17, 18.682], [1.153, 5.732, 21.978], [4.544, 4.16, 18.32], [5.05, 4.461, 15.506], [0.288, 0.134, 17.978], [4.665, 8.462, 22.158], [4.664, 0.486, 21.973], [6.411, 0.456, 23.925], [4.7, 9.628, 18.059], [2.909, 5.707, 23.924], [9.914, 9.58, 22.467], [8.159, 1.743, 23.562], [2.919, 4.381, 20.331], [8.16, 6.992, 23.56], [1.234, 0.45, 19.777], [2.504, 9.431, 16.572], [5.128, 6.977, 18.315], [4.661, 1.744, 23.556], [4.66, 3.21, 22.167], [4.681, 0.151, 19.797], [7.807, 7.523, 19.035], [9.911, 8.144, 23.994], [7.898, 4.494, 14.603], [7.894, 0.612, 19.929], [6.409, 8.147, 23.981], [4.558, 5.628, 19.792], [4.661, 6.996, 23.551], [6.41, 4.708, 20.293], [6.409, 2.897, 23.991], [10.025, 4.586, 20.383], [1.157, 3.207, 22.167], [9.908, 5.702, 23.93], [8.167, 8.456, 22.169], [9.691, 8.586, 18.731], [9.906, 4.326, 22.46], [9.908, 2.895, 23.987], [8.574, 2.112, 18.709], [2.996, 6.848, 16.366], [8.453, 5.67, 19.805], [2.907, 4.328, 22.46], [9.879, 10.058, 20.31], [2.914, 8.146, 23.981], [3.218, 8.083, 17.918], [9.914, 0.454, 23.939], [3.266, 4.878, 16.306], [3.296, 1.275, 18.785], [2.908, 2.896, 23.987], [2.914, 9.579, 22.456], [8.166, 0.481, 21.982], [4.662, 5.732, 21.974], [9.925, 5.789, 18.122], [1.159, 1.743, 23.559], [2.915, 0.455, 23.923], [2.938, 6.9, 19.673], [9.963, 7.21, 20.229], [6.427, 9.749, 20.382], [6.4, 3.202, 18.295], [6.411, 4.328, 22.461], [8.157, 3.203, 22.167], [1.158, 6.994, 23.558], [7.286, 6.322, 16.249], [9.793, 6.181, 15.176], [8.158, 5.731, 21.978], [1.004, 6.007, 19.593], [6.121, 1.708, 19.651], [2.878, 9.77, 20.312], [1.156, 0.485, 21.978], [8.104, 10.066, 18.284], [6.417, 9.579, 22.456], [9.033, 4.849, 16.562], [9.287, 1.257, 16.976], [0.221, 9.652, 14.551], [1.091, 7.922, 18.266], [0.646, 8.001, 15.863], [5.955, 5.815, 13.078], [2.855, 2.442, 13.057], [1.898, 4.922, 17.931], [6.276, 2.971, 14.98], [6.864, 7.978, 17.311], [6.712, 0.639, 11.606], [2.775, 2.728, 16.583], [0.994, 2.326, 19.564], [10.28, 3.078, 16.43], [1.363, 2.785, 14.528], [7.708, 3.012, 16.501], [3.836, 0.624, 16.505], [7.89, 6.388, 13.939], [5.352, 2.735, 12.191], [8.202, 10.121, 13.928], [0.128, 6.967, 10.654], [5.432, 0.456, 14.669], [6.155, 9.873, 13.14], [5.525, 2.065, 16.823]]}, "structure_after_r2SCAN": {"cell_angstrom": [10.5, 10.5, 29.0], "elements": "O O Si O O O O Si O O O Si O O O Si O Si Si O O O O O O O Si O Si Si O O O Si O O Si O Si O Si O O O O Si O O Si O Si O O O O Si O O Si O O Si Si O O Si Si O Si Si O O O O Hf O O O O O O O O O Hf Hf O Hf Hf O O Hf O Hf O O O Hf O Hf Hf O O O O O O Hf Hf O O O Hf Hf O O Hf O Hf O O Hf O O O Hf O O O O Hf Hf O Hf O O O Hf O O O O Hf Hf Po O O Dy O O O Po Po O O O O Po O Dy Po O O O O Po O", "tags": "10001001100001100100101100100110101011111001100111110011100001001111001122121112221222121112211211212121222122111212121122221221111222112111212111111111111111111111111", "positions_angstrom": [[6.334, 9.076, 9.675], [10.329, 9.98, 5.231], [3.38, 1.358, 5.934], [6.757, 5.049, 8.128], [0.694, 9.433, 9.767], [6.169, 8.656, 5.431], [4.841, 9.188, 7.613], [3.563, 8.66, 11.458], [7.824, 4.842, 18.0], [3.032, 5.545, 5.006], [8.821, 7.913, 5.307], [7.364, 7.682, 5.974], [7.902, 3.769, 6.159], [8.147, 7.406, 10.121], [3.357, 2.337, 10.418], [0.332, 0.782, 6.049], [10.494, 8.426, 7.339], [4.131, 2.103, 8.974], [10.331, 9.633, 8.428], [9.469, 2.91, 8.155], [9.096, 5.025, 9.689], [4.723, 3.605, 8.755], [5.853, 5.376, 10.474], [5.155, 0.862, 9.256], [10.488, 4.592, 6.451], [1.016, 7.548, 5.04], [10.058, 3.768, 9.393], [3.54, 8.05, 5.668], [9.413, 3.357, 6.594], [4.999, 5.808, 11.792], [10.199, 2.804, 10.671], [0.295, 0.471, 7.653], [8.094, 2.714, 12.313], [10.304, 8.426, 5.709], [3.816, 4.665, 11.896], [1.853, 0.997, 5.613], [0.574, 8.498, 11.087], [8.899, 5.776, 12.12], [3.809, 3.039, 11.845], [9.344, 8.43, 16.669], [9.79, 10.116, 13.342], [9.912, 2.078, 5.727], [6.963, 6.157, 5.67], [6.913, 2.982, 9.997], [0.955, 4.467, 8.92], [3.625, 4.202, 5.772], [1.872, 6.428, 7.171], [1.997, 8.5, 11.829], [7.684, 8.486, 9.029], [3.712, 9.245, 9.95], [6.087, 4.261, 9.356], [2.063, 4.716, 14.69], [3.558, 1.579, 7.541], [3.666, 2.724, 5.082], [10.496, 3.572, 13.19], [4.986, 9.753, 9.108], [4.235, 9.693, 12.494], [4.324, 0.111, 5.467], [2.386, 6.914, 5.687], [5.187, 4.408, 6.139], [7.48, 7.823, 7.574], [9.203, 6.313, 10.648], [4.714, 9.126, 6.012], [2.556, 3.998, 6.995], [9.926, 9.008, 12.126], [9.721, 2.559, 12.199], [6.802, 2.237, 11.436], [4.257, 7.21, 11.509], [6.7, 4.818, 6.516], [1.29, 4.928, 7.407], [10.158, 1.071, 12.673], [8.767, 9.684, 8.868], [6.588, 5.757, 23.752], [1.338, 8.511, 21.991], [2.696, 3.235, 18.541], [1.33, 5.784, 21.8], [4.704, 4.271, 18.128], [5.138, 4.509, 15.323], [0.453, 0.255, 17.797], [4.842, 8.513, 21.979], [4.841, 0.538, 21.794], [6.589, 0.507, 23.747], [4.875, 9.724, 17.876], [3.086, 5.759, 23.745], [10.091, 9.631, 22.288], [8.337, 1.794, 23.384], [3.119, 4.43, 20.165], [8.337, 7.043, 23.381], [1.417, 0.516, 19.605], [2.65, 9.499, 16.44], [5.301, 7.099, 18.172], [4.838, 1.796, 23.378], [4.837, 3.262, 21.989], [4.859, 0.223, 19.629], [7.964, 7.599, 18.879], [10.088, 8.196, 23.816], [7.988, 4.57, 14.479], [8.053, 0.694, 19.773], [6.586, 8.198, 23.803], [4.726, 5.707, 19.625], [4.838, 7.048, 23.373], [6.577, 4.751, 20.108], [6.586, 2.948, 23.812], [10.181, 4.642, 20.189], [1.334, 3.259, 21.988], [10.085, 5.754, 23.752], [8.344, 8.508, 21.991], [9.843, 8.642, 18.585], [10.083, 4.378, 22.281], [10.085, 2.946, 23.809], [8.726, 2.21, 18.562], [3.135, 6.92, 16.253], [8.609, 5.74, 19.64], [3.085, 4.379, 22.281], [10.048, 10.123, 20.126], [3.092, 8.198, 23.802], [3.372, 8.181, 17.787], [10.092, 0.506, 23.76], [3.38, 4.957, 16.156], [3.461, 1.346, 18.635], [3.086, 2.947, 23.808], [3.091, 9.631, 22.277], [8.344, 0.532, 21.803], [4.839, 5.783, 21.796], [10.073, 5.894, 17.939], [1.336, 1.795, 23.38], [3.093, 0.507, 23.745], [3.092, 6.944, 19.506], [10.118, 7.264, 20.08], [6.602, 9.813, 20.195], [6.562, 3.284, 18.147], [6.588, 4.38, 22.283], [8.335, 3.255, 21.988], [1.335, 7.045, 23.38], [7.381, 6.468, 16.074], [9.895, 6.274, 15.015], [8.336, 5.782, 21.799], [1.154, 6.07, 19.436], [6.285, 1.782, 19.498], [3.061, 9.809, 20.116], [1.334, 0.536, 21.799], [8.271, 10.169, 18.109], [6.595, 9.631, 22.278], [9.164, 4.923, 16.41], [9.428, 1.312, 16.861], [0.325, 9.778, 14.513], [1.243, 8.011, 18.127], [0.783, 8.061, 15.744], [6.004, 5.992, 13.031], [2.944, 2.436, 13.057], [2.03, 4.968, 17.788], [6.395, 3.046, 14.866], [7.013, 8.085, 17.179], [6.782, 0.617, 11.566], [2.905, 2.787, 16.437], [1.176, 2.387, 19.432], [10.409, 3.158, 16.297], [1.434, 2.856, 14.476], [7.833, 3.086, 16.354], [3.969, 0.708, 16.352], [8.016, 6.446, 13.828], [5.415, 2.713, 12.153], [8.269, 10.155, 13.911], [0.172, 7.004, 10.606], [5.55, 0.503, 14.576], [6.24, 9.871, 13.1], [5.662, 2.144, 16.702]]}, "notes_on_the_results": {"known_limit": "Where our DFT code holds a lanthanide's 4f shell in the core, it uses pslibrary's PAW files with an added f projector. That projector was set by agreement with VASP, so a repeat in VASP isn't wholly independent. "}, "run_times": ["melt and quench of 2 cells with the learned potential PET-MAD, 64 runs (167 atoms): 2,096 to 4,806 s each on 4 vCPUs (AMD EPYC, Intel Xeon).", "r²SCAN relaxation in our DFT code, 128 runs (167 atoms): 538 to 2,374 s each on 16 vCPUs (AMD EPYC, Intel Xeon).", "HSE06 single point in our DFT code, 4 runs (167 atoms): 766 to 1,958 s each on 16 vCPUs (AMD EPYC, Intel Xeon)."]}